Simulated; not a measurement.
{"formula": "Na3Li3Fe2F12", "space_group": "Ia-3d", "property": "refractive index and optical absorption", "method": {"name": "r²SCAN+U by independent particles, moved to HSE06's gap, without excitons, local fields, phonons or spin–orbit coupling", "program": "dft", "known_error": "We have no test on magnets, and in our tests on 54 other crystals with direct gaps over 1.2 eV, it missed the refractive index measured below the gap by 3% on average."}, "notes": ["In a magnet one shift for all transitions is crude, and those within an ion's own shell, which colour many such crystals, are missing.", "The onsets share the error of HSE06's gap. In our tests on 44 magnetic insulators of 3d metals, HSE06 missed the measured gap, mostly an edge of absorption, by 0.7 eV on average, and was usually too wide.", "The remaining notes are on the crystal's structure and ground state.", "In our tests on five chlorides and bromides, the gap in r²SCAN with a U was up to 1.5 eV too narrow. We have tested no fluoride, whose gap may be several eV too narrow.", "r²SCAN+U can choose the wrong magnetic order, or give one to a crystal that really has none."], "caution": "The crystal's structure or ground state is in some doubt; see the notes after the results.", "values": {"refractive_index_at_long_wavelengths": 1.43, "electronic_permittivity": 2.04, "refractive_index_at_589_nm": 1.44, "abbe_number": 54, "onset_of_direct_absorption_at_1_per_μm_eV": 5.44, "onset_above_band_gap_eV": 0.02, "onset_of_direct_absorption_at_10_per_μm_eV": 6.41, "direct_absorption_at_589_nm_per_μm": 0, "efficiency_of_an_ideal_solar_cell_0.5_μm_thick_by_direct_absorption_percent": 0.0}, "structure": {"cell": {"a": 12.309}, "sites": [["Na", "24c", 0.125, 0, 0.25], ["Li", "24d", 0.375, 0, 0.25], ["Fe", "16a", 0, 0, 0], ["F", "96h", 0.0303, 0.0505, 0.6464]], "relaxed_in": "r²SCAN+U (U = 2.5 eV on Fe)", "starting_structure": "a measured one from the Crystallography Open Database"}, "ground_state": {"method": "r²SCAN+U", "program": "dft", "energy_above_hull_meV_per_atom": 0, "magnetic_order": "antiferromagnetic", "kind_of_order_is_decided_in_this_method": false}, "notes_on_the_results": {"notes": ["Every transition is moved up by 1.35 eV, which makes the least direct gap 5.42 eV, as in HSE06. That is also its band gap, to within 0.02 eV.", "The transition across r²SCAN+U's least direct gap, at Γ, is forbidden or nearly so: its Kane energy 2|p|²/m is under 0.01 eV. The first transition at that point whose mean Kane energy is 1 eV or more lies 1.46 eV higher.", "The polarisations' onsets lie close together: their spread, from where one reaches 1 per μm to where all do, is 0.01 eV.", "Up to 12 eV, the mean ε₂, smoothed by 0.1 eV, has peaks of 1.4 at 6.7 eV, 1.3 at 7.8 eV and 1.7 at 9.1 eV.", "The remaining notes are on the crystal's structure and ground state.", "The magnetic order is undecided, since the lowest states are too close to rank with confidence.", "The gap depends on the order: in r²SCAN+U and on the same k-points, another state, with a net moment of 2.5 μB per formula unit, has a gap that is 0.09 eV narrower."]}, "run_times": {"this_property": ["HSE06 single point (80 atoms, 2×2×2 k-mesh, spin-polarised): 54 s on 32 vCPUs (AMD EPYC).", "r²SCAN+U single point with independent-particle optics (80 atoms, 4×4×4 k-mesh, 556 bands, k·p interpolation between the k-points, spin-polarised): 4.3 min on 16 vCPUs (AMD EPYC).", "r²SCAN+U single point with independent-particle optics (80 atoms, 4×4×4 k-mesh, 1 k-point for the optics, 167 empty bands, spin-polarised): 4.4 min on 16 vCPUs (AMD EPYC).", "Together these used 2.8 vCPU-hours."]}}